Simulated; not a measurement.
{"formula": "Sr2Zn3", "space_group": "Cmce", "property": "electric field gradients and quadrupole couplings", "method": {"name": "r²SCAN", "program": "dft", "known_error": "In our tests on 74 crystals, 83 quadrupole couplings of various elements lay typically 10% from the measured ones, and within 25% four times in five, though small ones can be far off."}, "notes": ["The gradients are for atoms at rest. Vzz is the tensor's principal value of largest size. A coupling is the size of eQVzz/h, for the isotope's tabulated quadrupole moment Q (Stone, IAEA, INDC(NDS)-0833, 2021). A site's number counts its element's sites in the structure's order."], "caution": "Some of these results are doubtful; see the notes after them.", "values": {"sites": {"Sr": {"Vzz_1e21_V_per_m2": -3.13, "asymmetry": 0.86, "isotope": "87Sr", "quadrupole_coupling_size_MHz": 23.1, "highest_NQR_line_MHz": 3.61}, "Zn1": {"Vzz_1e21_V_per_m2": 2.53, "asymmetry": 0.1, "Vzz_axis": "at 67° to its shortest bond (to Zn)", "isotope": "67Zn", "quadrupole_coupling_size_MHz": 7.47, "highest_NQR_line_MHz": 2.23}, "Zn2": {"Vzz_1e21_V_per_m2": -2.43, "asymmetry": 0.5, "Vzz_axis": "at 21° to its shortest bond (to Zn)", "isotope": "67Zn", "quadrupole_coupling_size_MHz": 7.17, "highest_NQR_line_MHz": 2.06}}}, "structure": {"cell": {"a": 5.685, "b": 10.893, "c": 8.36}, "sites": [["Sr", "8f", 0, 0.1651, 0.403], ["Zn", "4a", 0, 0, 0], ["Zn", "8e", 0.25, 0.42, 0.25]], "relaxed_in": "r²SCAN", "starting_structure": "a calculated one from the Alexandria database"}, "ground_state": {"method": "r²SCAN", "program": "dft", "energy_above_hull_meV_per_atom": 28, "magnetic_order": "none"}, "notes_on_the_results": {"notes": ["At Sr, a coarser mesh of k-points may change the gradient by up to a quarter, or by 0.04 × 10²¹ V/m² where it is small.", "Where the asymmetry is near 1, Vzz's sign and axis say little.", "The remaining notes are on the crystal's structure and ground state.", "Another structure of this formula, one from Alexandria in space group Cmcm, lies 26 meV per atom below the crystal."]}, "run_times": {"this_property": ["r²SCAN single point with electric field gradients, 2 runs (10 atoms): 13 s (768 k-points) and 37 s (1,680 k-points) on 16 vCPUs (Intel Xeon)."]}}